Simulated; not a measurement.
{"formula": "Sr3Zn2P4", "space_group": "C2/m", "property": "band gap", "method": {"name": "HSE06, without phonons or spin–orbit coupling, but for the values that name the coupling", "program": "dft"}, "notes": ["HSE06's band edges were sought on its k-mesh, at points where the ground state's bands lie at or near their edges, and where its own levels pointed to a narrower gap. So a place that symmetry doesn't fix is usually taken from those bands, and is only rough.", "The change that spin–orbit coupling makes to the gap is from HSE06 made self-consistent with it.", "Coordinates of k are in the reciprocal axes of the conventional cell."], "caution": "Some of these results are doubtful; see the notes after them.", "structure": {"cell": {"a": 15.799, "b": 4.2, "c": 6.749, "beta": 112.94}, "sites": [["Sr", "2a", 0, 0, 0], ["Sr", "4i", 0.143, 0, 0.5756], ["Zn", "4i", 0.3287, 0, 0.0339], ["P", "4i", 0.2061, 0, 0.1783], ["P", "4i", 0.4897, 0, 0.3253]], "relaxed_in": "r²SCAN", "starting_structure": "a calculated one, made by putting other elements into a structure from the Materials Project or the Crystallography Open Database and relaxing it with the learned potential PET-OMat"}, "values": {"band_gap_eV": 0.25, "gap_type": "indirect", "valence_top_at": "zone-boundary point k = (1, 0, −0.5)", "conduction_bottom_at": "near k = (0.33, 0, −0.5)", "least_direct_gap_eV": 0.3, "least_direct_gap_at": "zone-boundary point k = (1, 0, −0.5)", "band_gap_with_spin_orbit_eV": 0.25, "least_direct_gap_with_spin_orbit_eV": 0.29}, "ground_state": {"method": "r²SCAN", "program": "dft", "energy_above_hull_meV_per_atom": 2, "band_gap_eV": 0.0, "magnetic_order": "none"}, "notes_on_the_results": {"notes": ["At their nearest, the two edges' k-points lie 0.29 Å⁻¹ apart.", "In so narrow a gap the coupling may have inverted the bands, which this calculation doesn't check.", "The remaining notes are on the crystal's structure and ground state.", "The ground state's bands, in r²SCAN, touch or overlap only slightly, and that functional can close a real gap."], "on_the_method": {"known_error": "In our tests on 27 semiconductors to which it gave under 1 eV, HSE06 missed the measured gap by 0.2 eV on average."}}, "run_times": {"this_property": ["HSE06 single point with band energies, 12 runs (9 atoms): from 11 s (36 k-points, bands at 5 k-points) to 27 s (80 k-points, bands at 5 k-points) on 16 vCPUs (AMD EPYC), summing to 3.8 min.", "r²SCAN+SOC single point with band energies (9 atoms, 135 k-points, with a search for the band edges over many further k-points): 24 s on 16 vCPUs (AMD EPYC).", "HSE06+SOC single point with band energies, 4 runs (9 atoms, 48 k-points): from 2.0 min (bands at 4 k-points) to 2.2 min (bands at 6 k-points) on 16 vCPUs (AMD EPYC), summing to 8.5 min.", "Together these used 3.4 vCPU-hours."]}}